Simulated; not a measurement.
{"formula": "ZnTi2Sn2O7", "space_group": "C2/c", "property": "band gap under pressure", "method": {"name": "r²SCAN+rVV10, from cells of slightly less and more volume with the shape and atoms relaxed, at 0 K", "program": "dft", "known_error": "In our tests of r²SCAN on nine mostly stiff crystals without moments, the gap's dE/d ln V was on average 1.0 eV from the measured one and its dE/dP 7 meV per GPa, though a soft crystal's error per GPa can be many times that."}, "notes": ["Its molecules, chains or layers are only weakly bound to one another, so the modulus, and any slope per GPa, is rough.", "The slopes leave out spin–orbit coupling, which can change them.", "The remaining notes are on the crystal's structure and ground state.", "In a wide-gap oxide of Ti, V, Nb, Ta, Mo or W, the gap in r²SCAN+rVV10 is typically 0 to 15% below the measured edge of absorption, by our tests."], "caution": "Some of these results are doubtful; see the notes after them.", "values": {"gap_slope_with_pressure_meV_per_GPa": null, "gap_slope_with_log_volume_eV": null, "least_direct_gap_slope_with_log_volume_eV": null, "hydrostatic_bulk_modulus_GPa": 30.2}, "structure": {"cell": {"a": 8.913, "b": 10.092, "c": 9.061, "beta": 112.84}, "sites": [["Zn", "4e", 0, 0.2312, 0.25], ["Ti", "8f", 0.1151, 0.2123, 0.6276], ["Sn", "8f", 0.2199, 0.5111, 0.4766], ["O", "4e", 0, 0.8331, 0.25], ["O", "8f", 0.0564, 0.1206, 0.4395], ["O", "8f", 0.1185, 0.3855, 0.5917], ["O", "8f", 0.18, 0.3565, 0.2856]], "relaxed_in": "r²SCAN+rVV10", "starting_structure": "a calculated one from the Alexandria database"}, "ground_state": {"method": "r²SCAN+rVV10", "program": "dft", "energy_above_hull_meV_per_atom": 161, "band_gap_eV": 3.12, "band_gap_with_spin_orbit_eV": 3.12, "magnetic_order": "none"}, "notes_on_the_results": {"notes": ["With 2% less and more volume (steps of 0.02 in ln V), and the shape and atoms relaxed, the pressure changes by +0.66 and −0.55 GPa, which is a bulk modulus of 30.2 GPa. Each 1% of volume changes a by 0.22%, b by 0.64% and c by 0.13%, and the angles too.", "The r²SCAN+rVV10 gap changes by −15 meV when squeezed and by +24 meV when stretched. Those make no single slope. The squeezed side alone gives a dE/d ln V of 0.73 eV and the stretched side 1.18, and neither counts as a result.", "The least direct gap changes by −5 meV when squeezed and by +15 meV when stretched. Those make no single slope. The squeezed side alone gives a dE/d ln V of 0.26 eV and the stretched side 0.75, and neither counts as a result."]}, "run_times": {"this_property": ["r²SCAN+rVV10 relaxation in a fixed cell, 7 runs (24 atoms, 96 k-points): from 20 s (1 step) to 50 s (6 steps) on 16 vCPUs (Intel Xeon), summing to 3.6 min.", "r²SCAN+rVV10 single point with band energies, 3 runs (24 atoms, 30 k-points, bands at 58 k-points): 15 to 23 s each on 16 vCPUs (Intel Xeon), summing to 54 s.", "Together these used 72 vCPU-minutes."]}}